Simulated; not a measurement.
{"formula": "Y8Ge3SbTe4", "space_group": "R-3m", "property": "plasma frequency and Fermi velocity", "method": {"name": "r²SCAN+rVV10", "program": "The DFT code and BoltzTraP2 26.3.1", "known_error": "In our tests on 28 metals, its plasma frequencies missed the measured ones by 13% in the median and were mostly too high, most of all in the magnets Fe and FeSn, at 1.7 and 2.6 times the measured."}, "notes": ["BoltzTraP2 interpolated the bands from 146 irreducible k-points. The sums over the Fermi surface are at 300 K, without spin–orbit coupling. The plasma frequency is Drude's, unscreened. All electrons are taken to have one mean free path λ, which isn't calculated. Correlations that make electrons heavier are left out."], "structure": {"cell": {"a": 8.54, "c": 21.232}, "sites": [["Y", "6c", 0, 0, 0.2399], ["Y", "18h", 0.1608, 0.8392, 0.0921], ["Ge", "9d", 0.5, 0, 0.5], ["Sb", "3b", 0, 0, 0.5], ["Te", "3a", 0, 0, 0], ["Te", "9e", 0.5, 0, 0]], "relaxed_in": "r²SCAN+rVV10", "starting_structure": "a calculated one from the Alexandria database"}, "values": {"plasma_frequency_eV": 2.71, "rms_fermi_velocity_1e5_m_per_s": 6.95, "resistivity_times_mean_free_path_1e-16_ohm_m2": 46.6, "lowest_plasma_frequency_eV": 2.61, "highest_plasma_frequency_eV": 2.76, "resistivity_times_mean_free_path_along_best_axis_1e-16_ohm_m2": 45.4, "resistivity_times_mean_free_path_along_worst_axis_1e-16_ohm_m2": 49.1}, "ground_state": {"method": "r²SCAN+rVV10", "program": "dft", "energy_above_hull_meV_per_atom": 0, "magnetic_order": "none"}, "notes_on_the_results": {"notes": ["The plasma frequency is 2.76 eV in the ab plane and 2.61 along c, with a root mean square of 2.71. On their own k-mesh, these sums have 0.16 states per eV and atom at the Fermi level.", "The resistivity times λ is 45.4 × 10⁻¹⁶ Ω m² in the ab plane and 49.1 along c, with a harmonic mean of 46.6."]}, "run_times": {"this_property": ["r²SCAN+rVV10 single point with band energies, 5 runs (16 atoms, 5×5×5 k-mesh): from 11 s (bands at 32 k-points) to 41 s (bands at 320 k-points) on 16 vCPUs (AMD EPYC), summing to 2.1 min.", "BoltzTraP2, band interpolation and Boltzmann transport, 3 runs (16 atoms, 4 bands): from 3 s (32 irreducible k-points) to 4 s (146 irreducible k-points) on 4 vCPUs (AMD EPYC), summing to 10 s.", "Together these used 35 vCPU-minutes."]}}